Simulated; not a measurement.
{"formula": "Ag2GaSbS4", "space_group": "Pmn2_1", "property": "phonon spectrum", "method": {"name": "harmonic phonons by finite displacements in r²SCAN", "program": "The DFT code for the forces and phonopy 4.13 for the interpolation, with our own scripts for the force constants and sums", "known_error": "In our tests of r²SCAN on insulators without moments, the highest optical frequency at Γ, without any longitudinal shift, was typically 1.3% from the measured one (91 crystals) and the entropy at 298 K 1.2% (62), with nine in ten within about 6 and 4%, but one soft polar mode was 30% too low."}, "notes": ["The force constants are from frozen waves at 8 distinct wavevectors, on a superlattice that is at least 12 Å across.", "The LO–TO splitting is from Born charges and ε∞ found by perturbation theory with r²SCAN.", "The optical frequencies at Γ are without the shift of the longitudinal modes.", "The sums over the modes are given whether or not the crystal survives to each temperature, and leave out anharmonicity and thermal expansion.", "An instability between the calculated wavevectors could be missed, as could a weak one to a uniform strain.", "The Debye temperature is that of a Debye spectrum with the same mean frequency, and can lie far from the usual one, which rests on the sound waves.", "The dispersion's lines are in the reciprocal axes of the conventional cell, and run from Γ up to the wave that doubles the primitive cell. A point with * is interpolated, which is least sure for the lowest branches, and can make a real mode imaginary. At ζ = 0 the longitudinal modes have their shift for that direction.", "Wavevectors q are in the reciprocal axes of the conventional cell.", "The values leave out spin–orbit coupling.", "The remaining notes are on the crystal's structure and ground state.", "r²SCAN puts Cu's and Ag's filled d levels too high, so such a compound's gap is typically 0.6 to 1.1 eV too narrow, and can close."], "structure": {"cell": {"a": 9.024, "b": 6.586, "c": 6.236}, "sites": [["Ag", "4b", 0.2443, 0.1884, 0], ["Ga", "2a", 0, 0.3508, 0.4972], ["Sb", "2a", 0, 0.7246, 0.9722], ["S", "2a", 0, 0.3596, 0.8721], ["S", "2a", 0, 0.6798, 0.3718], ["S", "4b", 0.2118, 0.1937, 0.4049]], "relaxed_in": "r²SCAN", "starting_structure": "a calculated one from the Alexandria database"}, "values": {"has_imaginary_modes": false, "highest_frequency_cm-1": 393, "optical_frequencies_at_gamma_cm-1": [39, 41, 46, 47, 50, 54, 54, 58, 58, 61, 65, 72, 73, 85, 93, 114, 115, 118, 119, 133, 142, 161, 169, 194, 203, 203, 204, 210, 211, 214, 224, 233, 236, 259, 259, 293, 295, 309, 314, 326, 334, 336, 342, 364, 371], "highest_longitudinal_frequency_at_gamma_cm-1": 385, "frequencies_at_zone_boundary_cm-1": {"q = (0, 1/2, 0)": [25, 27, 27, 39, 41, 41, 43, 53, 56, 58, 60, 62, 63, 63, 67, 76, 83, 87, 121, 124, 129, 136, 136, 138, 143, 170, 192, 201, 203, 206, 208, 214, 221, 222, 231, 236, 260, 263, 291, 294, 308, 314, 326, 337, 341, 343, 367, 376], "q = (1/2, 1/2, 0)": [31, 31, 38, 38, 41, 41, 47, 47, 56, 56, 61, 61, 73, 73, 74, 74, 94, 94, 131, 131, 135, 135, 148, 148, 175, 175, 197, 197, 204, 204, 213, 213, 222, 222, 232, 232, 262, 262, 292, 292, 311, 311, 328, 328, 343, 343, 384, 384], "q = (1/2, 0, 0)": [32, 32, 33, 33, 45, 45, 50, 50, 54, 54, 62, 62, 72, 72, 75, 75, 92, 92, 121, 121, 136, 136, 146, 146, 186, 186, 200, 200, 206, 206, 215, 215, 223, 223, 229, 229, 259, 259, 293, 293, 311, 311, 326, 326, 348, 348, 390, 390], "q = (0, 1/2, 1/2)": [32, 32, 40, 40, 45, 45, 47, 47, 51, 51, 61, 61, 65, 65, 75, 75, 88, 88, 129, 129, 133, 133, 139, 139, 157, 157, 190, 190, 200, 200, 215, 215, 220, 220, 236, 236, 269, 269, 296, 296, 308, 308, 332, 332, 339, 339, 369, 369], "q = (0, 0, 1/2)": [34, 34, 35, 35, 36, 36, 46, 46, 54, 54, 62, 62, 63, 63, 75, 75, 90, 90, 121, 121, 126, 126, 136, 136, 159, 159, 198, 198, 208, 208, 211, 211, 216, 216, 236, 236, 268, 268, 297, 297, 310, 310, 336, 336, 339, 339, 368, 368], "q = (1/2, 1/2, 1/2)": [34, 34, 41, 41, 45, 45, 49, 49, 50, 50, 60, 60, 67, 67, 79, 79, 100, 100, 133, 133, 143, 143, 149, 149, 174, 174, 189, 189, 202, 202, 212, 212, 229, 229, 231, 231, 269, 269, 294, 294, 306, 306, 328, 328, 339, 339, 383, 383], "q = (1/2, 0, 1/2)": [36, 36, 39, 39, 41, 41, 48, 48, 51, 51, 61, 61, 68, 68, 78, 78, 99, 99, 124, 124, 137, 137, 150, 150, 180, 180, 194, 194, 208, 208, 213, 213, 223, 223, 231, 231, 267, 267, 295, 295, 307, 307, 328, 328, 343, 343, 384, 384]}, "dispersion_cm-1": {"(ζ, 0, 0)": {"ζ = 0": [0, 0, 0, 39, 41, 46, 47, 50, 54, 54, 58, 59, 61, 65, 72, 73, 85, 93, 114, 115, 118, 133, 142, 161, 164, 191, 194, 203, 203, 205, 211, 213, 214, 224, 234, 236, 259, 259, 293, 295, 309, 314, 326, 334, 342, 364, 371, 385], "ζ = 1/4*": [17, 17, 35, 43, 44, 44, 44, 49, 52, 57, 61, 63, 67, 71, 73, 74, 84, 93, 116, 119, 130, 133, 141, 159, 170, 190, 196, 203, 203, 206, 213, 215, 215, 225, 232, 232, 259, 259, 293, 294, 309, 314, 326, 331, 343, 356, 378, 392], "ζ = 1/2": [32, 32, 33, 33, 45, 45, 50, 50, 54, 54, 62, 62, 72, 72, 75, 75, 92, 92, 121, 121, 136, 136, 146, 146, 186, 186, 200, 200, 206, 206, 215, 215, 223, 223, 229, 229, 259, 259, 293, 293, 311, 311, 326, 326, 348, 348, 390, 390]}, "(0, ζ, 0)": {"ζ = 0": [0, 0, 0, 39, 41, 46, 47, 50, 54, 54, 58, 59, 61, 65, 72, 73, 85, 95, 114, 118, 118, 119, 133, 142, 161, 169, 194, 203, 204, 210, 211, 211, 214, 225, 233, 236, 259, 259, 295, 297, 309, 315, 326, 336, 342, 346, 364, 378], "ζ = 1/4*": [15, 19, 38, 40, 40, 43, 46, 50, 51, 55, 58, 60, 61, 63, 70, 74, 81, 93, 117, 119, 125, 126, 135, 139, 154, 170, 193, 203, 204, 206, 210, 211, 219, 223, 232, 236, 259, 261, 293, 295, 308, 314, 326, 337, 342, 344, 365, 377], "ζ = 1/2": [25, 27, 27, 39, 41, 41, 43, 53, 56, 58, 60, 62, 63, 63, 67, 76, 83, 87, 121, 124, 129, 136, 136, 138, 143, 170, 192, 201, 203, 206, 208, 214, 221, 222, 231, 236, 260, 263, 291, 294, 308, 314, 326, 337, 341, 343, 367, 376]}, "(0, 0, ζ)": {"ζ = 0": [0, 0, 0, 39, 41, 46, 47, 50, 54, 54, 58, 59, 61, 65, 72, 73, 85, 93, 114, 115, 119, 119, 133, 142, 161, 169, 194, 203, 204, 210, 210, 214, 222, 224, 233, 236, 259, 270, 293, 298, 310, 314, 334, 336, 342, 342, 366, 371], "ζ = 1/4*": [18, 21, 37, 40, 40, 45, 49, 51, 54, 54, 55, 56, 62, 63, 70, 77, 80, 94, 117, 119, 121, 122, 136, 140, 158, 167, 196, 200, 204, 211, 211, 213, 218, 221, 234, 236, 262, 271, 295, 297, 309, 313, 334, 337, 341, 341, 367, 370], "ζ = 1/2": [34, 34, 35, 35, 36, 36, 46, 46, 54, 54, 62, 62, 63, 63, 75, 75, 90, 90, 121, 121, 126, 126, 136, 136, 159, 159, 198, 198, 208, 208, 211, 211, 216, 216, 236, 236, 268, 268, 297, 297, 310, 310, 336, 336, 339, 339, 368, 368]}}, "density_of_states": {"bin_width_cm-1": 20, "percent_of_modes": [0, 7, 15, 10, 4, 1, 8, 4, 3, 4, 10, 7, 0, 4, 4, 4, 5, 3, 2, 2]}, "mean_frequency_cm-1": 169, "mean_frequency_by_element_cm-1": {"Ag": 67, "Ga": 177, "Sb": 106, "S": 234}, "debye_temperature_of_the_mean_frequency_K": 325, "widest_gap_cm-1": 22, "branch_groups": [{"branches": 18, "range_cm-1": [0, 100], "kinetic_energy_percent": {"Ag": 58, "Sb": 23, "S": 11}}, {"branches": 18, "range_cm-1": [114, 237], "kinetic_energy_percent": {"S": 68, "Ga": 17}}, {"branches": 2, "range_cm-1": [259, 271], "kinetic_energy_percent": {"S": 82, "Sb": 12}}, {"branches": 2, "range_cm-1": [291, 298], "kinetic_energy_percent": {"S": 81, "Sb": 12}}, {"branches": 2, "range_cm-1": [306, 315], "kinetic_energy_percent": {"S": 82, "Ga": 17}}, {"branches": 6, "range_cm-1": [326, 393], "kinetic_energy_percent": {"S": 81, "Ga": 17}}], "zero_point_energy_meV_per_atom": 31.5, "vibrational_free_energy_meV_per_atom": {"50 K": 30, "100 K": 24, "200 K": 1, "298 K": -33, "600 K": -179, "1000 K": -431}, "vibrational_entropy_J_per_K_mol_atoms": {"50 K": 6.9, "100 K": 15.5, "200 K": 28.5, "298 K": 37.4, "600 K": 54.2, "1000 K": 66.7}, "isochoric_heat_capacity_J_per_K_mol_atoms": {"50 K": 9.2, "100 K": 15.7, "200 K": 21.4, "298 K": 23.2, "600 K": 24.5, "1000 K": 24.8}, "isochoric_specific_heat_at_298_K_J_per_g_K": 0.346, "mean_on_site_force_constant_N_per_m": {"Ag": 41, "Ga": 173, "Sb": 119, "S": 118}, "rms_displacement_along_one_axis_at_298_K_Å": {"Ag": 0.172, "Ga": 0.114, "Sb": 0.125, "S": 0.124}, "rms_displacement_along_one_axis_at_0_K_Å": {"Ag": 0.055, "Ga": 0.045, "Sb": 0.044, "S": 0.055}, "rms_displacement_by_axis_at_298_K_Å": {"Ag": {"a": 0.165, "b": 0.182, "c": 0.167}, "Ga": {"a": 0.099, "b": 0.123, "c": 0.119}, "Sb": {"a": 0.125, "b": 0.124, "c": 0.128}, "S": {"a": 0.116, "b": 0.127, "c": 0.129}}}, "ground_state": {"method": "r²SCAN", "program": "dft", "energy_above_hull_meV_per_atom": 62, "magnetic_order": "none"}, "notes_on_the_results": {"notes": ["The zone's boundary is listed only where a wave doubles the cell. The softest mode there has 41% of its kinetic energy on Ag, 27% on Sb, 21% on S and 12% on Ga, and moves the atoms mostly along c."]}, "run_times": {"this_property": ["r²SCAN single point (16 atoms, 64 k-points): 49 s on 4 vCPUs (Intel Xeon).", "r²SCAN single point, 118 runs: from 9 s (16 atoms, 64 k-points) to 48 s (32 atoms, 32 k-points) on 16 vCPUs, summing to 55 min.", "r²SCAN DFPT permittivity and Born charges with their ground state (16 atoms, 54 k-points, 567-point k-mesh for the density and further k-points of its own for the field's response): 3.4 min on 16 vCPUs (Intel Xeon).", "phonopy, phonon spectrum and thermal properties from given force constants (16 atoms): 4 s on 4 vCPUs (Intel Xeon).", "phonopy, phonon density of states from given force constants (16 atoms): 2 s on 4 vCPUs (Intel Xeon).", "phonopy, phonon dispersion from given force constants (16 atoms): 2 s on 4 vCPUs (Intel Xeon).", "Together these used 16 vCPU-hours."]}}